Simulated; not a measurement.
{"material": "amorphous SiO₂/largely crystalline HfO₂ with an oxide layer of 75% P and 25% Ta", "family": "dipole layers between amorphous silica and largely crystalline hafnia", "design": {"dopant": "Ta", "codopant": "P", "share": 75}, "added_cations_1e14_per_cm2": {"P": 5.44, "Ta": 1.81}, "method": "Learned potentials made this structure. NEP89 quenched the two films, and PET-MAD relaxed them, and then, with every mass set to 25 u, melted the middle of the stack at 5000 K, held it at 3200 K for 4.5 ps, cooled it to 1400 K in 9 ps and then to 100 K, and relaxed it. r²SCAN at 500 eV (PAW, Γ point, dipole correction) then relaxed it for up to 12 steps, towards 0.12 eV/Å. Atoms tagged 0 stayed where the potentials put them, and those tagged 2 moved as one body. The undoped stacks' and crystalline oxides' values were calculated beforehand in the DFT code, with the same PAW files. A threshold shift is the vacuum step of a blank, which is the same stack with a layer of HfO₂, less this stack's. In trials with P alone, no chain of bonds joined the silica to the hafnia in 3 of 16 cells. The shift of such a cell is that of two separate faces with the oxide between them, and not of a bonded gate stack.", "check_against_measurements": "This method missed its check: for six elements, differences between mean shifts were 0.32 V off, where 0.25 was allowed and predicting no change gives 0.44. That supports a large change's direction, and not its size. The other quantities are unchecked.", "limits": "There is no silicon channel, gate metal or fixed charge, and the layer was put at the interface by hand. The potentials have no explicit long-range electrostatics. PET-MAD's energies favour large dipoles more than r²SCAN's do, so it probably exaggerates differences between layers. The slab's free faces can set its gap. The melt's height is fixed by an assumed volume for each oxide, which the added thickness mostly repeats.", "note": "This is one small glass. Its step scatters from glass to glass by 0.6 to 1.2 V, depending on the layer, so only the mean of many is a prediction. A state's shares are as the DFT code divides it among the atoms, and another division would give other shares.", "zero_of_the_shifts": "The blank only adds HfO₂ to HfO₂, which should shift nothing, yet its vacuum step lies 0.26 ± 0.05 V from that of the stack with no layer, for an unknown cause. So the zero of these shifts is unsure by about that much, and those from the blank were mostly more negative than the measured ones.", "r2SCAN": {"vacuum_step_hafnia_less_silica_eV": -0.687, "slab_gap_eV": 3.769, "highest_filled_state_shares": {"O": 0.95, "Si": 0.0, "Hf": 0.05, "P": 0.01, "Ta": 0.0}, "lowest_empty_state_shares": {"O": 0.36, "Si": 0.01, "Hf": 0.07, "P": 0.0, "Ta": 0.56}, "threshold_shift_V": -0.263, "largest_force_left_eV_per_angstrom": 0.256, "dopants": {"P": {"effective_coordination_number": 3.92, "oxygen_bond_angstrom": 1.536, "share_of_its_oxygens_on_Si": 0.05, "share_of_its_oxygens_on_Hf": 0.82}, "Ta": {"effective_coordination_number": 4.82, "oxygen_bond_angstrom": 1.916, "share_of_its_oxygens_on_Si": 0.11, "share_of_its_oxygens_on_Hf": 0.78}}, "Si_O_Si_bridges": 47, "oxygens_on_one_Si": 2, "O_O_bonds": 0}, "structure_from_the_learned_potentials": {"cell_angstrom": [10.5, 10.5, 30.0], "elements": "O O O O Si O O Si O O O Si O O Si O O Si O O O O O O O O O O Si O Si O Si O O Si O Si O O O O Si O Si O O Si O O Si Si Si O O Si O O O O O Si Si O Si Si O Si Si Si O O O O O O O O O O Hf Hf Hf Hf Hf O Hf O O Hf Hf O O O O O O O O Hf O O O Hf Hf O Hf O O Hf Hf O Hf O O Hf O O O O O O Hf O O Hf Hf Hf O O Hf Hf Hf O Hf O O O O O O O O O O O P O O O O O O O O Ta Ta P O O O O O O O O P P O O P P", "tags": "0100001010110000100011001011011001110111011010101010100011111110001101102121212122212111221212222211221212211112222121111221121121112222111112211111111111111111111111111111", "positions_angstrom": [[1.927, 1.31, 7.526], [8.097, 7.768, 12.035], [3.949, 4.829, 5.755], [0.362, 1.265, 5.405], [1.901, 1.433, 5.893], [4.692, 8.739, 5.271], [6.371, 5.865, 12.596], [2.369, 4.428, 5.885], [0.948, 1.009, 12.375], [0.579, 6.617, 7.329], [0.397, 6.701, 11.278], [5.398, 5.104, 11.517], [9.398, 4.539, 7.106], [5.057, 4.369, 7.956], [8.849, 8.543, 5.951], [2.846, 0.21, 5.379], [1.267, 9.002, 11.932], [0.757, 1.27, 8.643], [10.086, 7.746, 5.23], [2.122, 8.178, 5.75], [9.312, 10.06, 12.198], [8.878, 5.233, 11.757], [7.41, 8.107, 5.318], [7.438, 3.297, 8.331], [5.179, 2.553, 9.8], [5.612, 6.641, 6.565], [4.938, 7.795, 9.256], [2.507, 7.691, 10.042], [5.364, 5.053, 6.525], [6.182, 4.834, 17.48], [4.342, 2.43, 11.202], [6.166, 9.104, 7.389], [8.04, 3.655, 6.854], [2.741, 2.476, 11.056], [0.067, 4.932, 9.434], [9.095, 8.202, 9.086], [9.86, 1.13, 7.838], [0.332, 10.037, 12.729], [4.651, 1.007, 11.896], [0.46, 2.382, 9.842], [2.357, 2.89, 5.332], [8.17, 9.265, 9.889], [8.004, 6.278, 12.629], [6.804, 4.389, 6.044], [1.42, 1.557, 10.914], [1.598, 4.3, 7.341], [4.378, 8.811, 11.594], [5.981, 8.136, 6.081], [6.708, 10.018, 11.88], [1.528, 5.65, 5.13], [5.23, 10.152, 11.252], [9.491, 1.085, 6.251], [6.038, 3.715, 9.061], [8.904, 10.156, 5.799], [3.611, 9.394, 7.577], [0.962, 7.053, 5.812], [4.808, 3.717, 12.088], [0.121, 8.569, 9.481], [8.764, 6.709, 9.617], [1.498, 0.31, 9.811], [6.324, 4.825, 10.222], [8.082, 9.293, 11.513], [4.014, 7.6, 10.565], [8.875, 8.168, 7.525], [4.966, 9.235, 8.468], [0.256, 5.11, 7.844], [4.213, 6.152, 11.242], [9.778, 5.82, 10.522], [3.306, 9.262, 5.978], [1.084, 8.037, 10.665], [5.202, 10.333, 9.621], [8.444, 2.309, 6.031], [2.551, 6.69, 24.808], [2.717, 8.118, 21.297], [2.547, 1.441, 24.81], [2.285, 4.984, 17.551], [6.048, 9.13, 24.866], [9.806, 8.036, 20.584], [4.296, 1.48, 22.856], [9.208, 2.173, 16.719], [9.549, 5.319, 23.336], [4.299, 2.734, 24.44], [0.8, 7.982, 24.438], [7.338, 6.669, 17.981], [7.798, 7.983, 24.438], [5.143, 5.204, 15.08], [9.965, 8.542, 18.487], [4.186, 4.233, 18.85], [7.798, 1.483, 22.855], [0.799, 2.732, 24.439], [1.15, 7.144, 20.783], [2.549, 9.131, 24.87], [5.685, 6.647, 19.128], [0.8, 4.204, 23.05], [0.795, 1.482, 22.854], [2.549, 3.882, 24.868], [9.547, 6.687, 24.808], [7.796, 6.733, 22.853], [1.987, 2.277, 18.351], [4.15, 8.646, 16.432], [6.047, 6.689, 24.808], [9.549, 3.878, 24.861], [0.883, 6.981, 18.711], [2.551, 0.069, 23.341], [0.552, 5.83, 17.022], [6.048, 1.44, 24.81], [6.048, 5.319, 23.337], [6.194, 0.368, 21.203], [10.433, 4.171, 16.027], [7.936, 8.649, 21.024], [4.54, 1.548, 20.594], [7.798, 9.456, 23.05], [6.049, 0.069, 23.34], [9.549, 9.127, 24.861], [6.049, 3.881, 24.865], [6.006, 4.559, 19.605], [4.296, 6.73, 22.851], [3.579, 8.32, 18.911], [6.013, 8.308, 21.272], [2.352, 5.48, 20.909], [5.678, 5.493, 21.276], [4.298, 4.204, 23.051], [4.298, 7.981, 24.438], [9.153, 3.167, 20.713], [0.065, 4.393, 19.007], [7.799, 2.734, 24.439], [7.824, 1.592, 20.795], [2.647, 1.638, 16.712], [4.299, 9.454, 23.051], [3.075, 2.788, 20.796], [2.226, 3.952, 19.458], [4.517, 7.255, 20.764], [9.55, 0.069, 23.338], [0.802, 9.455, 23.052], [2.549, 5.319, 23.338], [7.798, 4.205, 23.049], [0.969, 1.895, 15.651], [5.125, 1.394, 18.444], [6.16, 2.843, 20.608], [7.889, 8.336, 19.024], [8.028, 6.417, 14.224], [9.549, 1.437, 24.811], [0.798, 6.73, 22.854], [9.475, 2.608, 14.225], [8.948, 10.455, 21.078], [2.505, 9.081, 15.282], [9.433, 4.506, 20.049], [0.457, 9.137, 16.728], [9.288, 6.87, 17.39], [7.954, 1.798, 18.778], [0.292, 9.434, 14.266], [5.677, 9.586, 17.503], [4.998, 8.189, 14.559], [2.872, 10.198, 17.656], [8.988, 10.322, 17.677], [4.26, 4.878, 16.909], [6.1, 6.705, 14.693], [10.166, 2.739, 15.502], [3.885, 6.759, 16.688], [8.125, 5.028, 19.337], [9.844, 5.491, 21.136], [1.22, 9.416, 19.394], [3.306, 0.012, 20.166], [0.91, 7.12, 15.403], [6.976, 1.065, 16.664], [6.649, 7.368, 16.32], [1.04, 8.661, 15.426], [5.554, 0.579, 17.23], [3.698, 3.25, 16.193], [4.56, 0.699, 16.067], [2.711, 9.586, 19.094], [8.353, 1.149, 17.48]]}, "structure_after_r2SCAN": {"cell_angstrom": [10.5, 10.5, 30.0], "elements": "O O O O Si O O Si O O O Si O O Si O O Si O O O O O O O O O O Si O Si O Si O O Si O Si O O O O Si O Si O O Si O O Si Si Si O O Si O O O O O Si Si O Si Si O Si Si Si O O O O O O O O O O Hf Hf Hf Hf Hf O Hf O O Hf Hf O O O O O O O O Hf O O O Hf Hf O Hf O O Hf Hf O Hf O O Hf O O O O O O Hf O O Hf Hf Hf O O Hf Hf Hf O Hf O O O O O O O O O O O P O O O O O O O O Ta Ta P O O O O O O O O P P O O P P", "tags": "0100001010110000100011001011011001110111011010101010100011111110001101102121212122212111221212222211221212211112222121111221121121112222111112211111111111111111111111111111", "positions_angstrom": [[1.927, 1.31, 7.526], [7.67, 7.839, 11.787], [3.949, 4.829, 5.755], [0.362, 1.265, 5.405], [1.901, 1.433, 5.893], [4.692, 8.739, 5.271], [6.49, 5.685, 12.704], [2.369, 4.428, 5.885], [0.756, 1.179, 12.302], [0.579, 6.617, 7.329], [0.486, 6.826, 11.277], [5.493, 5.09, 11.596], [9.398, 4.539, 7.106], [5.057, 4.369, 7.956], [8.849, 8.543, 5.951], [2.846, 0.21, 5.379], [1.267, 9.149, 11.978], [0.757, 1.27, 8.643], [10.086, 7.746, 5.23], [2.122, 8.178, 5.75], [9.288, 9.876, 12.438], [8.946, 5.436, 11.802], [7.41, 8.107, 5.318], [7.438, 3.297, 8.331], [5.153, 2.569, 9.799], [5.612, 6.641, 6.565], [4.999, 7.815, 9.28], [2.645, 7.835, 10.194], [5.364, 5.053, 6.525], [6.693, 6.041, 17.874], [4.307, 2.476, 11.197], [6.166, 9.104, 7.389], [8.04, 3.655, 6.854], [2.704, 2.559, 11.056], [0.085, 5.004, 9.449], [9.225, 8.295, 9.068], [9.86, 1.13, 7.838], [0.344, 10.176, 12.793], [4.574, 1.035, 11.873], [0.445, 2.448, 9.767], [2.357, 2.89, 5.332], [8.409, 9.441, 9.88], [7.922, 6.43, 12.578], [6.804, 4.389, 6.044], [1.374, 1.671, 10.886], [1.598, 4.3, 7.341], [4.603, 8.84, 11.67], [5.981, 8.136, 6.081], [6.81, 10.31, 11.74], [1.528, 5.65, 5.13], [5.286, 10.249, 11.229], [9.491, 1.085, 6.251], [6.039, 3.724, 9.072], [8.904, 10.156, 5.799], [3.611, 9.394, 7.577], [0.962, 7.053, 5.812], [4.798, 3.723, 12.105], [0.282, 8.609, 9.41], [8.861, 6.834, 9.638], [1.502, 0.377, 9.842], [6.349, 4.805, 10.242], [8.081, 9.376, 11.474], [4.163, 7.641, 10.652], [8.875, 8.168, 7.525], [4.966, 9.235, 8.468], [0.256, 5.11, 7.844], [4.354, 6.198, 11.313], [9.854, 5.936, 10.552], [3.306, 9.262, 5.978], [1.178, 8.168, 10.698], [5.177, 10.361, 9.597], [8.444, 2.309, 6.031], [3.063, 7.908, 25.192], [3.209, 9.347, 21.738], [3.059, 2.659, 25.195], [2.858, 6.204, 17.99], [6.56, 10.348, 25.251], [10.307, 9.224, 20.959], [4.808, 2.698, 23.241], [9.648, 3.226, 16.938], [10.061, 6.537, 23.721], [4.811, 3.952, 24.825], [1.312, 9.2, 24.823], [7.803, 7.875, 18.348], [8.31, 9.201, 24.822], [5.624, 6.328, 15.473], [10.464, 9.671, 18.837], [4.727, 5.329, 19.234], [8.31, 2.701, 23.24], [1.311, 3.95, 24.824], [1.666, 8.371, 21.178], [3.061, 10.349, 25.254], [6.15, 7.823, 19.498], [1.312, 5.422, 23.435], [1.307, 2.7, 23.239], [3.061, 5.1, 25.252], [10.059, 7.905, 25.193], [8.308, 7.95, 23.238], [2.549, 3.475, 18.725], [4.556, 9.806, 16.527], [6.559, 7.907, 25.193], [10.061, 5.096, 25.246], [1.403, 8.145, 19.112], [3.063, 1.287, 23.726], [1.028, 6.869, 17.529], [6.56, 2.658, 25.195], [6.56, 6.537, 23.722], [6.698, 1.558, 21.595], [10.992, 5.21, 16.504], [8.448, 9.837, 21.417], [5.05, 2.683, 20.964], [8.31, 10.674, 23.435], [6.561, 1.287, 23.725], [10.061, 10.345, 25.246], [6.561, 5.099, 25.25], [6.517, 5.751, 20.004], [4.808, 7.948, 23.236], [4.055, 9.464, 19.36], [6.522, 9.503, 21.632], [2.892, 6.702, 21.286], [6.194, 6.69, 21.662], [4.81, 5.422, 23.436], [4.81, 9.199, 24.823], [9.641, 4.366, 21.115], [0.571, 5.557, 19.413], [8.311, 3.952, 24.824], [8.33, 2.785, 21.162], [3.182, 2.789, 17.105], [4.811, 10.672, 23.436], [3.599, 3.95, 21.22], [2.789, 5.114, 19.903], [5.008, 8.462, 21.151], [10.062, 1.287, 23.723], [1.314, 10.673, 23.436], [3.061, 6.536, 23.723], [8.31, 5.423, 23.434], [1.498, 2.952, 16.057], [5.666, 2.366, 18.788], [6.648, 3.994, 20.924], [8.385, 9.515, 19.394], [8.175, 6.997, 14.075], [10.061, 2.655, 25.196], [1.31, 7.948, 23.238], [10.153, 3.815, 14.52], [9.437, 11.655, 21.442], [2.818, 10.058, 15.476], [9.93, 5.701, 20.449], [0.763, 10.113, 16.905], [9.784, 7.932, 17.853], [8.473, 3.004, 19.112], [0.576, 9.946, 14.402], [6.126, 10.562, 17.7], [5.551, 9.279, 14.822], [3.334, 11.287, 17.943], [9.592, 11.506, 18.141], [4.767, 6.049, 17.314], [6.638, 7.752, 15.01], [10.729, 3.836, 15.858], [4.456, 7.973, 17.011], [8.625, 6.221, 19.736], [10.355, 6.688, 21.522], [1.701, 10.581, 19.699], [3.766, 1.224, 20.444], [1.419, 7.986, 15.826], [7.516, 2.035, 17.045], [7.48, 8.385, 16.477], [1.397, 9.516, 15.676], [6.066, 1.584, 17.551], [4.224, 4.414, 16.601], [5.081, 1.81, 16.388], [3.201, 10.728, 19.414], [8.876, 2.276, 17.855]]}, "run_times": ["melt and quench of 2 cells with the learned potential PET-MAD, 64 runs (172 atoms): 2,113 to 5,304 s each on 4 vCPUs (AMD EPYC, Intel Xeon).", "r²SCAN relaxation, 128 runs (172 atoms): 117 to 1,075 s each on 16 vCPUs (AMD EPYC, Intel Xeon).", "HSE06 single point, 4 runs (172 atoms): 440 to 732 s each on 16 vCPUs (AMD EPYC, Intel Xeon)."]}